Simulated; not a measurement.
{"step": "CCN* → C2* + N*", "face": "Rh(111)", "about": "Part of a survey of atoms and small clusters of C, B, Si and P, some with N or O, which a precursor or co-reactant might leave in the thermal atomic layer deposition of Rh on itself. The slab was cut from the crystal at rev-vdW-DF2's lattice (a = 3.811 Å), and is 6.6 Å thick, with its lowest 50% of atoms held. In rev-vdW-DF2's tests of this slab with Cl, CO and an adatom, a finer k-mesh than the energies' moved an energy of adsorption by up to 0.01 eV (0.6%), a wider cell (where the site was the same) by 0.04 eV (2.1%), and more held layers by 0.06 eV (3.0%), where the percentages are of those energies' mean size. The clean slab has no moment in rev-vdW-DF2, but r²SCAN+rVV10 has a magnetic state that is 3 meV an atom lower, which isn't used.", "method": "Plane-wave PAW DFT in our DFT code. rev-vdW-DF2 made the structures and vibrations, from starts that learned potentials proposed, and r²SCAN+rVV10, optB88-vdW and RPBE are single points on those structures. optB88-vdW is close kin to rev-vdW-DF2, so their agreement shows little, and RPBE has no dispersion, so it binds large fragments too weakly. A star marks what is adsorbed. Each fragment is alone in its cell on a clean face, where a film that grows is crowded and rough. Energies are electronic, with no zero-point energy unless they say so. The slab is Rh64, with its lowest 32 atoms held, in a cell of 1.01 nm² by 22.5 Å, with a dipole correction. Its k-mesh is 2×2 shifted for structures and 3×3 shifted for energies, which are extrapolated from a Gaussian smearing of 0.2 eV. Each energy had a search for lower electronic states. rev-vdW-DF2's also tested for a magnet, and the other methods have spin only where it found one. Wavenumbers are with the slab held still, so by the reduced mass the stretch of a bond to one of its atoms is too low, by up to about half where that atom is much the lighter. Reactants and products are each at their lowest found, and apart, from runs that aren't among those timed here. Atoms count as bonded within 1.22 times the sum of their covalent radii plus 0.1 Å, and hollows of different stacking aren't told apart.", "search": "The learned potential PET-MAD began 18 scans and 40 guesses with the bonds half made, and refined the lowest, which it also tried at 24 other places. Another learned potential climbed from 32 copies of the lowest tops. DFT tried 3 of the lowest paths, and a lower one may exist. Moves between sites and conformers are taken to be faster than the step. One calculator jumped between all these structures, which is the likely cause of any warning on its trajectory's energy.", "known_errors": ["Against 15 barriers of small molecules on Ru, Rh, Ir and NiAl, derived from measurements (three are those of functionals that match molecular beams, one of them RPBE), the mean absolute error was 0.41 eV (46% of the mean size) in rev-vdW-DF2, 0.50 (55%) in r²SCAN+rVV10, 0.35 (39%) in optB88-vdW and 0.16 (18%) in RPBE. On average rev-vdW-DF2 put the 7 from the gas 0.56 eV (77%) too low, the 5 splittings on the surface 0.29 eV (31%) too low and the 3 recombinations 0.28 eV (22%) too high. In rev-vdW-DF2, 29 differences between them of over 0.2 eV (0.87 on average) were 58% off, and 86% had the right sign. So rev-vdW-DF2 missed our pass mark (0.2 eV and 25%, with differences under 50% off and 85% right in sign). RPBE met it. Trends between faces are barely tested. No measured case had a halogen, a precursor or a large ligand, or was on Mo or a silicide.", "No measured case had B, Si, P, a bare cluster or a C–C scission, and the error in an energy of formation grows with each atom.", "A random 162 steps were searched again on PET-MAD alone, about three times as hard and from another seed. In rev-vdW-DF2 its top was over 0.1 eV lower (about 14% of a typical barrier) in 24, and that much higher in 11. Only 10 of the lower ones were converged saddles that lead to the products, and those were at most 0.5 eV lower.", "As a test of the program alone, VASP made r²SCAN+rVV10 single points on the same structures for 1099 steps of smaller fragments without spin. Its barriers differed from our DFT code's by a mean 0.004 eV (0.6% of their mean size), and by at most 0.03."], "outcome": "The top is a saddle that was converged on DFT's forces, with a negative curvature along its mode. DFT relaxations from its two sides gave the structures before and after it. Those could stop at 0.05 eV/Å, so either may be a shelf and no true minimum.", "top_above_the_reactants_eV": {"rev-vdW-DF2": 2.06, "r²SCAN+rVV10": 2.0, "optB88-vdW": 2.27, "RPBE": 2.53, "range": "0.53 eV, 24% of their mean size (0.27 eV without RPBE)"}, "reaction_energy_eV": {"rev-vdW-DF2": 0.17, "r²SCAN+rVV10": -0.06, "optB88-vdW": 0.37, "RPBE": 0.66, "range": "0.72 eV, 229% of their mean size (0.43 eV without RPBE)", "signs": "differ"}, "rates": {"about": "By transition-state theory, at kT/h over the highest in free energy of the top and the two sides, with no tunnelling, diffusion or count of equivalent paths. Where two fragments meet, a constant is per site, and is to be multiplied by both coverages. The adsorbate's atoms vibrate harmonically on a rigid slab, with imaginary modes and those under 50 cm⁻¹ raised to that, which understates the entropy of what is loosely bound.", "°C": [200, 300, 400], "forward": {"rev-vdW-DF2_zero_point_change_to_the_top_eV": -0.1, "rev-vdW-DF2_prefactor_over_the_top_at_300_°C_per_s": "8.1e+11", "log10_rate_constant_per_s": {"rev-vdW-DF2": [-9.0, -5.3, -2.7], "r²SCAN+rVV10": [-8.4, -4.8, -2.3], "optB88-vdW": [-11.2, -7.2, -4.3], "RPBE": [-14.0, -9.5, -6.3], "range": [5.6, 4.7, 4.0], "range_without_RPBE": [2.8, 2.4, 2.0]}}, "backward": {"rev-vdW-DF2_zero_point_change_to_the_top_eV": -0.05, "rev-vdW-DF2_prefactor_over_the_top_at_300_°C_per_s": "1.2e+13", "log10_rate_constant_per_s": {"rev-vdW-DF2": [-6.6, -3.1, -0.6], "r²SCAN+rVV10": [-8.4, -4.6, -1.9], "optB88-vdW": [-6.7, -3.2, -0.7], "RPBE": [-6.4, -2.9, -0.5], "range": [2.0, 1.7, 1.4], "range_without_RPBE": [1.8, 1.5, 1.3]}}}, "in_rev-vdW-DF2": {"apart": {"CCN*": "C to 3 Rh", "C2*": "C to 3 Rh (×2)", "N*": "N to 3 Rh"}, "along_the_path": {"before": {"eV_against_the_top_on_the_structures_mesh": -1.52, "parting_C2–N3_Å": 1.23, "bonded": "C to 3 Rh (×2); N to 1 Rh"}, "top": {"eV_against_the_top_on_the_structures_mesh": 0.0, "parting_C2–N3_Å": 1.82, "bonded": "C to 3 Rh (×2); N to 3 Rh"}, "after": {"eV_against_the_top_on_the_structures_mesh": -0.48, "parting_C2–N3_Å": 2.48, "bonded": "C to 3 Rh (×2); N to 3 Rh"}}, "at_the_top": {"bonds_to_the_slab_Å": {"C1–Rh(s)": [1.98, 2.06, 2.12], "C2–Rh(s)": [2.09, 2.11, 2.21], "N3–Rh(s)": [1.93, 2.0, 2.03]}, "own_bonds_Å": {"C1–C2": 1.39, "C2–N3": 1.82}, "bader_charge_e": -1.11, "bader_charges_e": {"C1": -0.32, "C2": -0.17, "N3": -0.62}, "work_function_eV": {"clean": 5.43, "with_it": 5.58}, "d_band_centre_of_the_bonded_atoms_when_clean_eV": -1.77, "largest_move_of_a_slab_atom_Å": 0.23, "wavenumbers_cm-1": "496i 282 337 341 372 398 459 477 1185", "structure_Å": "C1 0.00 0.00 1.33; C2 -0.02 -1.38 1.46; N3 1.56 -2.26 1.29; Rh(s) -1.43 -0.72 0.03; Rh(s) 0.06 1.60 0.16; Rh(s) 1.54 -0.70 0.05; Rh(s) 0.02 -3.07 0.23; Rh(s) 2.82 -3.09 0.09"}}, "run_times": ["a search for a fragment's poses with the learned potential PET-MAD (67 atoms): 521 s on 16 vCPUs (Intel Xeon).", "a search for a step's saddles with the learned potential PET-MAD (67 atoms): 436 s on 16 vCPUs (AMD EPYC).", "rev-vdW-DF2 search for a saddle and its ends in our DFT code, with the learned potential PET-MAD choosing the steps (67 atoms): 1,627 s on 16 vCPUs (Intel Xeon).", "rev-vdW-DF2 relaxation of a slab in our DFT code (64 atoms): 27 s on 16 vCPUs (AMD EPYC).", "rev-vdW-DF2 single point on a slab in our DFT code, with a search for lower electronic states, 3 runs (64 to 67 atoms): 21 to 269 s each on 16 vCPUs (AMD EPYC).", "r²SCAN+rVV10 single point on a slab in our DFT code, with a search for lower electronic states, 2 runs (64 to 67 atoms): 103 to 129 s each on 16 vCPUs (AMD EPYC).", "optB88-vdW single point on a slab in our DFT code, with a search for lower electronic states, 2 runs (64 to 67 atoms): 43 to 71 s each on 16 vCPUs (AMD EPYC, Intel Xeon).", "RPBE single point on a slab in our DFT code, with a search for lower electronic states, 2 runs (64 to 67 atoms): 26 to 135 s each on 16 vCPUs (AMD EPYC, Intel Xeon).", "searches for saddles and their ends with a learned potential, and not DFT (67 atoms): 10 s on one shared H100.", "rev-vdW-DF2 force constants of an adsorbate by finite differences in our DFT code (67 atoms): 195 s on 16 vCPUs (AMD EPYC)."]}